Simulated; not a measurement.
{"formula": "La2BiSb", "space_group": "R-3m", "property": "electric field gradients and quadrupole couplings", "method": {"name": "r²SCAN+rVV10", "program": "dft", "known_error": "In our tests on 74 crystals, 83 quadrupole couplings of various elements lay typically 10% from the measured ones, and within 25% four times in five, though small ones can be far off."}, "notes": ["The gradients are for atoms at rest. Vzz is the tensor's principal value of largest size. A coupling is the size of eQVzz/h, for the isotope's tabulated quadrupole moment Q (Stone, IAEA, INDC(NDS)-0833, 2021, and for Bi arXiv:2503.19488). The gradients are calculated with harder PAW data than usual, which can change the gradients at elements other than Bi by about a tenth.", "Spin–orbit coupling is left out, which can move the gradients at and beside Bi and Sb. In our tests it moved some heavy elements' by next to nothing, and Bi's in Bi₂Se₃ by over half."], "caution": "Some of these results are doubtful; see the notes after them.", "structure": {"cell": {"a": 4.651, "c": 22.792}, "sites": [["La", "6c", 0, 0, 0.2486], ["Bi", "3a", 0, 0, 0], ["Sb", "3b", 0, 0, 0.5]], "relaxed_in": "r²SCAN+rVV10", "starting_structure": "a calculated one from the Alexandria database"}, "values": {"sites": {"La": {"Vzz_1e21_V_per_m2": 0.01}, "Bi": {"Vzz_1e21_V_per_m2": 0.42, "asymmetry": 0.0, "Vzz_axis": "along c", "isotope": "209Bi", "quadrupole_coupling_size_MHz": 4.31, "highest_NQR_line_MHz": 0.719}, "Sb": {"Vzz_1e21_V_per_m2": -0.28, "asymmetry": 0.0, "isotope": "121Sb", "quadrupole_coupling_size_MHz": 3.62, "highest_NQR_line_MHz": 1.09}}}, "ground_state": {"method": "r²SCAN+rVV10", "program": "dft", "energy_above_hull_meV_per_atom": 0, "magnetic_order": "none"}, "notes_on_the_results": {"notes": ["By Löwdin's projections, Bi's p orbital along the axis of Vzz holds 1.29 electrons, and the two across it 1.29 each on average. These counts move charge from anions to cations, so they compare only between sites with like neighbours, and to about 0.03 electron. In our tests an imbalance of under 0.2 electron followed the gradient poorly.", "At La and Sb, a coarser mesh of k-points may change the gradient by up to a quarter, or by 0.04 × 10²¹ V/m² where it is small.", "At La the asymmetry comes out as 0.00, and 139La's coupling and highest NQR line as 0.057 and 0.012 MHz. Only Vzz is given as a value, and it shows only that the gradient is near zero, since in a metal so small a one may be mostly the k-mesh's noise.", "The remaining notes are on the crystal's structure and ground state.", "Spin–orbit coupling takes the ground state's density of states at the Fermi level from 0.08 to 0.14 per eV per atom."]}, "run_times": {"this_property": ["r²SCAN+rVV10 single point with electric field gradients, 2 runs (4 atoms, 800 eV cutoff): 27 s (2,916 k-points) and 51 s (6,912 k-points) on 16 vCPUs (AMD EPYC).", "r²SCAN+rVV10 single point (4 atoms, 1,372 k-points): 25 s on 4 vCPUs (AMD EPYC).", "Together these used 22 vCPU-minutes."]}}